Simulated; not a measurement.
{"material": "amorphous Ti₀.₉Ga₀.₁O₁.₉₅ on 4H-SiC", "family": "amorphous insulators on GaN and silicon carbide", "design": {"channel": "4H-SiC", "host": "Ti", "guest": "Ga", "share": 0.1, "nitrogen": 0}, "what": "one cell of amorphous Ti₀.₉Ga₀.₁O₁.₉₅", "formula": "Ga4Ti32O70", "method": "Quenched from the melt with the learned potential PET-MAD, which also gave the vibrations, and relaxed with its cell in r²SCAN (our DFT code). The gap with vibrations is from one snapshot, so its difference from the gap at rest is noisy. A gap is at Γ. It passes over one filled level for every 20 anions, and up to as many empty ones that are spread over fewer than ten atoms. The number of empty levels that are passed over is 0 in r²SCAN, 0 in HSE06, and in dielectric-dependent PBE0 0 at rest and 1 in the snapshot. So those four gaps may not all end on the same level. With no empty level passed over in each, and the same filled ones, the gaps would be 3.28, 4.46, 5.05 and 4.61 eV. Our DFT code is version 0.2.0, and VASP is version 6.6.1, in our patched build r10. PET-MAD gives forces in two ways, as the gradient of its energy and by a quicker direct prediction, which needn't agree with it. This cell was quenched with the gradient, and the glasses in the method's own check against measurements with the direct forces. The optical permittivity is from r²SCAN in VASP.", "check_against_measurements": {"summary": "Barriers for holes were compared with 18 photoemission values from three groups, mostly of simple oxides on GaN. A change of insulator within one group's values was 0.63 eV off, against 1.03 eV for predicting no change, but among the metal oxides alone it was hardly better than predicting no change. Barriers for electrons failed the same check (1.6 eV off, no better than no change), and oxynitrides, the interface's own dipole and the other properties are unchecked.", "properties": {"barrier for holes": {"bar": "missed, with an error in a change of 0.63 eV, where 0.5 was allowed and predicting no change gives 1.03", "least_change_taken_as_resolved": "0.65 eV"}}, "failed": {"barrier for electrons": "an error in a change of 1.63 eV, against a bar of 0.50 and 1.60 for predicting no change"}}, "known_limit": "Against 12 measured cases on GaN and SiC, ten of this method's conduction edges were within about 0.8 eV, as often high as low. MgO's was about 3 eV too low, and that of an oxide of Al and Ti 1.5 eV too high. So a change in the barrier for electrons between insulators was no better than predicting none.", "caveats": ["By our own rule, a cell is partly crystallised if its cations' strongest Bragg peak is over half a perfect crystal's. Glassy ones have 0.15 to 0.4 of it, and some lie between.", "The hybrid's gaps of these glasses can miss those of real films by about 2 eV either way. Silica's is 9.9 eV against a measured 8.9 (Afanas'ev and Stesmans, 2000), and MgO's barriers on GaN are 2.3 eV for holes and 0.1 for electrons, against a measured 1.2 and 2.8 (Supardan and colleagues, 2019)."], "quench_ps": 13.8, "partly_crystallised": false, "density_g_cm3": 3.415, "optical_permittivity_zz": 4.308, "gap_ev": {"r2scan": 3.276, "hse06": 4.461, "dielectric_dependent_pbe0": 5.054, "dielectric_dependent_pbe0_with_vibrations": 4.805}, "cations": {"Ga": {"anions_around": 4.25, "median_bond_angstrom": 1.861}, "Ti": {"anions_around": 5.312, "median_bond_angstrom": 1.918}}, "largest_force_left_ev_angstrom": 0.047, "structure_from_learned_potential": {"lattice_angstrom": [[11.391, 0.0, 0.0], [0.0, 11.391, 0.0], [0.0, 0.0, 11.391]], "sites_fractional": [["Ti", 0.4892, 0.5809, 0.078], ["O", 0.1477, 0.168, 0.8412], ["O", 0.5108, 0.8904, 0.0141], ["Ti", 0.3075, 0.6505, 0.4804], ["O", 0.534, 0.6621, 0.9419], ["O", 0.8081, 0.172, 0.2226], ["O", 0.9947, 0.8952, 0.8087], ["Ti", 0.6408, 0.1627, 0.4642], ["O", 0.2367, 0.8694, 0.125], ["O", 0.6846, 0.1934, 0.8215], ["O", 0.3182, 0.8323, 0.7196], ["O", 0.7756, 0.8392, 0.0694], ["O", 0.5434, 0.7883, 0.3352], ["O", 0.436, 0.2205, 0.8323], ["Ti", 0.4097, 0.2873, 0.0748], ["Ga", 0.072, 0.6225, 0.9445], ["Ti", 0.4948, 0.9425, 0.3628], ["O", 0.2381, 0.1247, 0.4503], ["Ti", 0.3003, 0.1385, 0.8752], ["Ti", 0.8321, 0.18, 0.8797], ["O", 0.7495, 0.4281, 0.1711], ["Ti", 0.3786, 0.9569, 0.0717], ["Ti", 0.7895, 0.9188, 0.4684], ["O", 0.9276, 0.6898, 0.9188], ["O", 0.0745, 0.4682, 0.8838], ["O", 0.6351, 0.672, 0.1221], ["O", 0.5614, 0.2412, 0.1005], ["Ti", 0.0618, 0.7703, 0.4335], ["O", 0.7159, 0.5972, 0.3702], ["O", 0.3619, 0.2931, 0.2295], ["O", 0.5367, 0.5085, 0.2302], ["O", 0.3694, 0.1116, 0.0325], ["Ti", 0.1084, 0.3018, 0.9335], ["Ti", 0.7077, 0.2768, 0.1521], ["O", 0.5572, 0.1586, 0.598], ["Ti", 0.8821, 0.199, 0.5917], ["O", 0.0157, 0.5519, 0.6666], ["O", 0.2658, 0.2898, 0.9727], ["O", 0.8692, 0.4162, 0.3965], ["Ti", 0.5603, 0.2449, 0.7392], ["Ga", 0.244, 0.3976, 0.5398], ["O", 0.3679, 0.6658, 0.1362], ["Ga", 0.1551, 0.6293, 0.6831], ["Ti", 0.9483, 0.4358, 0.7678], ["Ti", 0.6865, 0.519, 0.7154], ["Ti", 0.1889, 0.1297, 0.6026], ["O", 0.5777, 0.4029, 0.7222], ["Ti", 0.9687, 0.9722, 0.6606], ["O", 0.2216, 0.7234, 0.3494], ["O", 0.8893, 0.0625, 0.9761], ["Ti", 0.9269, 0.1535, 0.113], ["Ti", 0.4752, 0.4365, 0.3581], ["Ti", 0.6272, 0.7829, 0.9924], ["O", 0.2609, 0.9646, 0.909], ["Ti", 0.4065, 0.9421, 0.6481], ["O", 0.5603, 0.5059, 0.4723], ["O", 0.737, 0.2827, 0.5475], ["O", 0.6357, 0.6681, 0.7125], ["O", 0.8158, 0.8624, 0.324], ["O", 0.1583, 0.706, 0.8269], ["O", 0.4886, 0.1261, 0.3762], ["O", 0.6195, 0.3116, 0.3635], ["O", 0.9766, 0.6438, 0.4428], ["O", 0.1104, 0.4349, 0.4574], ["O", 0.729, 0.8269, 0.8608], ["O", 0.274, 0.5402, 0.6135], ["O", 0.4463, 0.7009, 0.5248], ["O", 0.3986, 0.9308, 0.4887], ["O", 0.6866, 0.7903, 0.5242], ["Ti", 0.1859, 0.8771, 0.7983], ["O", 0.2043, 0.2797, 0.6394], ["O", 0.3722, 0.3256, 0.4624], ["O", 0.3445, 0.5313, 0.3819], ["O", 0.13, 0.6339, 0.0917], ["O", 0.554, 0.9182, 0.7032], ["O", 0.3276, 0.0753, 0.6994], ["O", 0.0411, 0.8229, 0.2724], ["O", 0.6412, 0.9922, 0.4204], ["O", 0.4393, 0.4377, 0.0294], ["O", 0.0336, 0.2693, 0.0647], ["O", 0.8124, 0.904, 0.6487], ["O", 0.7991, 0.2581, 0.0203], ["O", 0.9714, 0.8909, 0.5069], ["O", 0.1684, 0.7337, 0.5583], ["Ti", 0.8832, 0.8016, 0.1904], ["Ti", 0.7271, 0.5757, 0.2147], ["O", 0.0407, 0.0744, 0.1909], ["O", 0.1372, 0.9678, 0.6691], ["O", 0.7737, 0.5112, 0.5831], ["O", 0.8069, 0.0901, 0.487], ["Ti", 0.2277, 0.7127, 0.1845], ["O", 0.9439, 0.3508, 0.6214], ["Ti", 0.9721, 0.4856, 0.5014], ["Ti", 0.8902, 0.8392, 0.9316], ["Ti", 0.3527, 0.2002, 0.3664], ["Ga", 0.0938, 0.9329, 0.1622], ["O", 0.9518, 0.2887, 0.8433], ["O", 0.4167, 0.9731, 0.2236], ["O", 0.9904, 0.8589, 0.0616], ["O", 0.808, 0.4851, 0.8168], ["Ti", 0.6787, 0.8221, 0.7], ["O", 0.8744, 0.1064, 0.7229], ["O", 0.0239, 0.1201, 0.5679], ["Ti", 0.5915, 0.6871, 0.4458], ["Ti", 0.7216, 0.4219, 0.4535], ["O", 0.8691, 0.6483, 0.1881]]}, "structure_after_r2scan": {"lattice_angstrom": [[11.49, 0.281, 0.538], [0.281, 11.204, -0.212], [0.538, -0.212, 11.107]], "sites_fractional": [["Ti", 0.5023, 0.5633, 0.0836], ["O", 0.1302, 0.1846, 0.8305], ["O", 0.5342, 0.8703, 0.0389], ["Ti", 0.3132, 0.6639, 0.4833], ["O", 0.5768, 0.6242, 0.9364], ["O", 0.7712, 0.1608, 0.2373], ["O", 0.9887, 0.8735, 0.7781], ["Ti", 0.6523, 0.174, 0.4636], ["O", 0.2471, 0.8684, 0.1094], ["O", 0.6734, 0.2076, 0.8214], ["O", 0.3234, 0.8489, 0.7311], ["O", 0.7968, 0.8249, 0.0598], ["O", 0.5646, 0.7999, 0.3335], ["O", 0.4273, 0.2294, 0.8677], ["Ti", 0.4107, 0.2782, 0.05], ["Ga", 0.0772, 0.6292, 0.9597], ["Ti", 0.5159, 0.9584, 0.3662], ["O", 0.2546, 0.1301, 0.4473], ["Ti", 0.277, 0.1433, 0.8805], ["Ti", 0.8166, 0.1859, 0.8818], ["O", 0.7807, 0.417, 0.1753], ["Ti", 0.3928, 0.9444, 0.0959], ["Ti", 0.7986, 0.9297, 0.4729], ["O", 0.928, 0.6501, 0.8919], ["O", 0.063, 0.4652, 0.9048], ["O", 0.6529, 0.6525, 0.1295], ["O", 0.5496, 0.245, 0.1069], ["Ti", 0.0721, 0.7685, 0.4259], ["O", 0.7238, 0.5992, 0.3682], ["O", 0.3294, 0.2474, 0.2004], ["O", 0.5523, 0.4673, 0.2128], ["O", 0.3591, 0.0678, 0.0094], ["Ti", 0.0778, 0.2992, 0.9477], ["Ti", 0.683, 0.289, 0.1828], ["O", 0.5498, 0.1798, 0.6005], ["Ti", 0.8855, 0.2181, 0.5878], ["O", 0.0102, 0.5546, 0.6738], ["O", 0.2341, 0.2738, 0.9883], ["O", 0.8759, 0.4244, 0.4164], ["Ti", 0.5492, 0.2577, 0.7515], ["Ga", 0.252, 0.3962, 0.5207], ["O", 0.39, 0.6731, 0.1422], ["Ga", 0.147, 0.6235, 0.6822], ["Ti", 0.9283, 0.4615, 0.798], ["Ti", 0.644, 0.5462, 0.766], ["Ti", 0.1873, 0.1429, 0.601], ["O", 0.5536, 0.4204, 0.7483], ["Ti", 0.971, 0.9813, 0.6475], ["O", 0.2349, 0.7332, 0.3544], ["O", 0.8721, 0.0506, 0.9539], ["Ti", 0.8876, 0.1248, 0.1094], ["Ti", 0.4894, 0.4402, 0.3662], ["Ti", 0.6537, 0.7617, 0.0054], ["O", 0.1787, 0.9777, 0.9093], ["Ti", 0.4145, 0.9566, 0.6611], ["O", 0.5588, 0.5223, 0.4804], ["O", 0.7335, 0.2933, 0.5579], ["O", 0.5953, 0.6946, 0.7129], ["O", 0.8352, 0.8561, 0.322], ["O", 0.1624, 0.7013, 0.8262], ["O", 0.5218, 0.1361, 0.3565], ["O", 0.6346, 0.3229, 0.3691], ["O", 0.9879, 0.6455, 0.452], ["O", 0.1183, 0.426, 0.4486], ["O", 0.739, 0.7996, 0.8516], ["O", 0.2755, 0.5403, 0.6013], ["O", 0.4424, 0.724, 0.5259], ["O", 0.417, 0.9541, 0.4972], ["O", 0.6913, 0.7981, 0.5278], ["Ti", 0.1681, 0.8718, 0.7803], ["O", 0.21, 0.2937, 0.6372], ["O", 0.3821, 0.3246, 0.4288], ["O", 0.3615, 0.5445, 0.3724], ["O", 0.1662, 0.6152, 0.0872], ["O", 0.5551, 0.9449, 0.7229], ["O", 0.3247, 0.0922, 0.7113], ["O", 0.0653, 0.7882, 0.2539], ["O", 0.6518, 0.9985, 0.4368], ["O", 0.4244, 0.4367, 0.0302], ["O", 0.0023, 0.2289, 0.0772], ["O", 0.8116, 0.9162, 0.6449], ["O", 0.7709, 0.2398, 0.0358], ["O", 0.9822, 0.9052, 0.4927], ["O", 0.1646, 0.7442, 0.5706], ["Ti", 0.9193, 0.8066, 0.1847], ["Ti", 0.7675, 0.5723, 0.2088], ["O", 0.9814, 0.9927, 0.1541], ["O", 0.1364, 0.9814, 0.6619], ["O", 0.7396, 0.5304, 0.6138], ["O", 0.8179, 0.0989, 0.4831], ["Ti", 0.2308, 0.7154, 0.1825], ["O", 0.9303, 0.3663, 0.6408], ["Ti", 0.9818, 0.4865, 0.5101], ["Ti", 0.8924, 0.8066, 0.906], ["Ti", 0.3669, 0.1784, 0.3346], ["Ga", 0.1084, 0.9335, 0.0559], ["O", 0.9269, 0.3063, 0.865], ["O", 0.4036, 0.9994, 0.2482], ["O", 0.0236, 0.8026, 0.0155], ["O", 0.7759, 0.4943, 0.8374], ["Ti", 0.6718, 0.8306, 0.7007], ["O", 0.8772, 0.1204, 0.7173], ["O", 0.0322, 0.138, 0.5548], ["Ti", 0.5966, 0.6986, 0.4515], ["Ti", 0.7226, 0.4435, 0.4799], ["O", 0.9022, 0.6457, 0.169]]}, "run_times": ["r²SCAN and HSE06 on the channel's crystal in our DFT code (8 atoms): 8 s on 16 vCPUs (Intel Xeon).", "melt and quench of the insulator on the channel with PET-MAD, 10 runs (283 atoms): 1,093 to 3,606 s each on 16 vCPUs (AMD EPYC).", "r²SCAN relaxation of the stack in our DFT code, 10 runs (379 atoms): 223 to 860 s each on 16 vCPUs (Intel Xeon).", "melt, quench and vibrations of the glass with PET-MAD, on its energy's gradient, 6 runs (106 atoms): 3,658 to 5,012 s each on 4 vCPUs (AMD EPYC).", "r²SCAN relaxation of the glass in our DFT code, 6 runs (106 atoms): 174 to 737 s each on 16 vCPUs (AMD EPYC, Intel Xeon).", "levels of the glass in our DFT code, once with HSE06 and twice with dielectric-dependent PBE0, 6 runs (106 atoms): 296 to 1,195 s each on 16 vCPUs (AMD EPYC, Intel Xeon)."]}